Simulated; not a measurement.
{"formula": "CaBiSbO6", "space_group": "P-31c", "property": "Seebeck coefficient against doping and temperature", "of": {"carriers": "holes"}, "method": {"name": "Boltzmann equation at a constant relaxation time, on r²SCAN's bands with spin–orbit coupling", "program": "The DFT code and BoltzTraP2 26.3.1", "known_error": "In our only tests with gaps over 1 eV in r²SCAN, on three oxides and TiCoSb, whose gaps reach 2.2 eV, it fell short of all 14 measured coefficients, typically by a third. Our checks add no k-points between the lines that a note describes, so a value can occasionally be off by several times what they show, above all where many bands cross near an edge, as in a supercell."}, "notes": ["Each mass is that of one parabolic band with as many holes and the same conductivity or Seebeck coefficient.", "The values without an axis are for grains of all orientations side by side.", "While one sign of carrier conducts, the coefficient depends on how the relaxation time changes with energy, and not on its length. The second set of values has scattering in proportion to the density of states, which in doped crystals missed measurements by more, nearly always falling short, and sometimes had the wrong sign.", "Doping only moves the Fermi level in the static crystal's bands, which is crude at 10²¹ per cm³. Phonon drag and polarons are left out, and whether the crystal can be so doped or so heated isn't calculated.", "The remaining notes are on the crystal's structure and ground state.", "The gap in r²SCAN is typically 20 to 30% too narrow, by our tests."], "caution": "Some of these results are doubtful; see the notes after them.", "values": {"net_doping_per_cm3": [1e+18, 1e+19, 1e+20, 1e+21], "seebeck_coefficient_microvolt_per_K": {"300 K": [746, 547, 350, 166], "600 K": [836, 638, 440, 246], "900 K": [882, 683, 485, 288]}, "seebeck_coefficient_with_scattering_by_density_of_states_microvolt_per_K": {"300 K": [684, 486, 288, 102], "600 K": [782, 584, 386, 194], "900 K": [843, 645, 447, 253]}, "seebeck_coefficient_by_axis_microvolt_per_K": {"a": {"300 K": [740, 542, 345, 161], "600 K": [841, 642, 445, 252], "900 K": [893, 695, 496, 301]}, "c": {"300 K": [749, 550, 354, 168], "600 K": [null, null, null, null], "900 K": [null, null, null, null]}}, "conductivity_over_relaxation_time_1e18_per_ohm_m_s": {"300 K": [0.0056, 0.056, 0.55, 4.8], "600 K": [0.0033, 0.033, 0.33, 3.1], "900 K": [null, null, null, null]}, "conductivity_over_relaxation_time_by_axis_1e18_per_ohm_m_s": {"a": {"300 K": [0.0029, 0.029, 0.29, 2.4], "600 K": [0.0017, 0.017, 0.17, 1.6], "900 K": [0.0013, 0.013, 0.13, 1.3]}, "c": {"300 K": [0.011, 0.11, 1.1, 9.5], "600 K": [null, null, null, null], "900 K": [null, null, null, null]}}, "fermi_level_below_the_valence_band_top_eV": {"300 K": [-0.16, -0.1, -0.04, 0.03], "600 K": [-0.4, -0.28, -0.16, -0.03], "900 K": [-0.65, -0.47, -0.29, -0.11]}, "conductivity_mass_in_electron_masses": {"300 K": [5.1, 5.1, 5.1, 5.9], "600 K": [8.5, 8.5, 8.5, 9.2], "900 K": [null, null, null, null]}, "seebeck_mass_in_electron_masses": {"300 K": [7.1, 7.1, 7.1, 7.1], "600 K": [7.1, 7.1, 7.1, 7.1], "900 K": [6.7, 6.7, 6.7, 6.7]}, "highest_power_factor_over_relaxation_time_1e10_W_per_m_K2_s": {"300 K": 13, "600 K": 19, "900 K": null}, "doping_at_that_power_factor_per_cm3": {"300 K": 1e+21, "600 K": 1e+21, "900 K": null}, "seebeck_coefficient_at_that_power_factor_microvolt_per_K": {"300 K": 168, "600 K": 246, "900 K": null}, "gap_of_these_bands_eV": 2.24}, "structure": {"cell": {"a": 5.399, "c": 10.014}, "sites": [["Ca", "2b", 0, 0, 0], ["Bi", "2c", "1/3", "2/3", 0.25], ["Sb", "2d", "2/3", "1/3", 0.25], ["O", "12i", 0.0154, 0.3719, 0.6386]], "relaxed_in": "r²SCAN", "starting_structure": "a calculated one from the Alexandria database"}, "ground_state": {"method": "r²SCAN", "program": "dft", "energy_above_hull_meV_per_atom": 40, "magnetic_order": "none"}, "notes_on_the_results": {"notes": ["The holes are so heavy that they may hop rather than move in bands, which the calculation assumes.", "The bands have a gap of 2.24 eV, against a gap of 2.21 eV without spin–orbit coupling.", "Within 0.3 eV of their top, the valence bands have maxima at a point near k = (0.67, −0.33, 0.47) (2 valleys), at L (3 valleys, 0.08 eV lower), at Γ (one valley, 0.14 eV lower), at a point near k = (0.67, −0.33, 0.36) (2 valleys, 0.15 eV lower) and further off at other points. Here k is in the reciprocal axes of the conventional cell. Valleys with a barrier of under 15 meV between them count as one. Where two bands cross, the interpolation can make the crossing look like a valley.", "The sums count the calculated bands' states within 1.2 eV of the band edges, with BoltzTraP2's limit on the Fermi function's argument (fd._FD_XMAX) set to 60. For the second set, our script finds the mean squared velocity at each energy in bins of 0.005 meV, on up to eight randomly shifted k-meshes.", "BoltzTraP2 interpolated the bands from 198 k-points that symmetry leaves distinct, and misses further points near the edges by about 2 meV. The crystal's lattice planes lie up to 10.0 Å apart, so each k-point near a band edge was put on a line of 16 across the zone, at right angles to those planes. As a check, the sums were repeated with lines of half as many, and with a Fourier series that is smoother from one line to the next, each time with other random shifts. That changes the given tables of Seebeck coefficients and conductivities by 5% or less, with a coefficient's size taken as at least 86 μV/K and at most 500. Any that it changes by over 5%, or doesn't give, is null, as is an axis's coefficient wherever its conductivity is. So is any mass or power factor that rests on one, or itself changes by over 10%, or whose best doping isn't settled.", "The highest power factor is sought among the dopings of 10¹⁷ to 10²¹ per cm³ that give the coefficient the carriers' own sign, and leave the Fermi level within 0.5 eV of the gap. At 600 K it is still rising at one of those limits."]}, "run_times": {"this_property": ["r²SCAN+SOC single point with band energies, 3 runs (18 atoms, 48 k-points): from 15 s (bands at 6 k-points) to 41 s (bands at 66 k-points) on 16 vCPUs (Intel Xeon), summing to 86 s.", "r²SCAN+SOC single point with band energies (18 atoms, 48 k-points, bands at 144 k-points): 96 s on 16 vCPUs (Intel Xeon).", "BoltzTraP2, band interpolation and Boltzmann transport, 3 runs (18 atoms, 18 bands): from 21 s (198 irreducible k-points) to 24 s (110 irreducible k-points) on 4 vCPUs (AMD EPYC), summing to 69 s.", "BoltzTraP2, band interpolation and search for valleys (18 atoms, 18 bands, 60 irreducible k-points): 2 s on 4 vCPUs (AMD EPYC).", "Together these used 53 vCPU-minutes."]}}